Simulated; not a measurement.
{"formula": "SrTiRuO6", "space_group": "P2", "property": "magnetic moments under pressure", "method": {"name": "r²SCAN, from cells of slightly less and more volume with the shape and atoms relaxed, at 0 K", "program": "dft", "known_error": "In our tests of r²SCAN on three strongly magnetic metals, the net moment's fall with pressure was within 12% of the measured one in two of them, but three times too small in YFe₂, and in 29 crystals whose d ln m/d ln V was 1 or more, another meta-GGA found no magnetic order in half, and typically differed by a factor of two in the rest."}, "notes": ["The remaining notes are on the crystal's structure and ground state.", "Without a U, r²SCAN can turn an insulating oxide or halide with moments into a metal.", "r²SCAN can give a metal moments that are too large, or that the real one lacks, and can choose the wrong order."], "caution": "Some of these results are doubtful; see the notes after them.", "values": {"log_moment_slope_with_log_volume": 0.15, "hydrostatic_bulk_modulus_GPa": 88.8}, "structure": {"cell": {"a": 5.117, "b": 8.967, "c": 5.34, "beta": 90.66}, "sites": [["Sr", "1a", 0, 0, 0], ["Sr", "1c", 0.5, 0.4799, 0], ["Ti", "1b", 0, 0.3413, 0.5], ["Ti", "1d", 0.5, 0.8119, 0.5], ["Ru", "1b", 0, 0.6648, 0.5], ["Ru", "1d", 0.5, 0.1499, 0.5], ["O", "2e", 0.1265, 0.4976, 0.3009], ["O", "2e", 0.1769, 0.8094, 0.3031], ["O", "2e", 0.2158, 0.1872, 0.2936], ["O", "2e", 0.2998, 0.2917, 0.704], ["O", "2e", 0.3159, 0.6785, 0.7043], ["O", "2e", 0.3799, 0.994, 0.6981]], "relaxed_in": "r²SCAN", "starting_structure": "a calculated one from the Alexandria database"}, "ground_state": {"method": "r²SCAN", "program": "dft", "energy_above_hull_meV_per_atom": 72, "magnetic_order": "ferromagnetic", "kind_of_order_is_decided_in_this_method": false}, "notes_on_the_results": {"notes": ["With 2% less and more volume (steps of 0.02 in ln V), and the shape and atoms relaxed, in the same magnetic order, the pressure changes by +1.85 and −1.70 GPa, which is a bulk modulus of 88.8 GPa. Each 1% of volume changes a by 0.16%, b by 0.18% and c by 0.67%, and the angles too.", "The integral of the spin density's size, which is 0.24 μB per atom, changes by −0.29% when squeezed and by +0.31% when stretched, so d ln m/d ln V is 0.15. The net moment doesn't change.", "Its elastic constants didn't settle whether the structure is mechanically stable, and these results are for it with its symmetry kept.", "The remaining notes are on the crystal's structure and ground state.", "The crystal's relaxation began in space group P312 with 9 atoms in the primitive cell, and didn't keep that symmetry.", "The magnetic order is undecided, since the lowest states are too close to rank with confidence.", "The ground state leaves out spin–orbit coupling, which is strong on Ru, and can change or remove the moments, and with them the order and any gap."]}, "run_times": {"this_property": ["r²SCAN relaxation in a fixed cell, 7 runs (36 atoms, 180 k-points, spin-polarised): from 5.2 min (5 steps) to 12 min (8 steps) on 16 vCPUs (AMD EPYC), summing to 64 min."]}}